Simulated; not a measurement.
{"formula": "Gd2Si2O7", "space_group": "Pnma", "property": "lattice thermal conductivity", "of": {"temperature_K": 300}, "method": {"name": "the phonons' Boltzmann equation with three-phonon, four-phonon and isotope scattering but none by spins, and wave-like tunnelling between branches, on forces from r²SCAN", "program": "The DFT code, phono3py 4.13 and FourPhonon 1.3, with our own scripts for the force constants", "known_error": "In our test of r²SCAN near 300 K on 44 crystals that are bonded in three dimensions, it lay typically 13% above single crystals' measured values and 50% above polycrystals', and one in ten was off by a factor of 2. None of those was a metal or a magnet, or held hydrogen."}, "notes": ["The conductivity is a mean over directions, for the perfect lattice as it is at 0 K, whether or not that survives to this temperature.", "The force constants were fitted to the forces in 36 randomly displaced supercells, with Born charges found by perturbation theory with PBEsol, on the crystal as relaxed in that.", "The forces are those of the antiferromagnetic state that was calculated, at 0 K. Heat that the spins carry is left out, and so is their scattering of phonons. That scattering would lower the lattice's part, above all where the spins are disordered. In our test at 300 K, MnF₂, MnO and MnTe, and NiO and Fe₂O₃ with a U, came out at 0.7 to 1.4 times their measured conductivities, but Cr₂O₃ at 3.4 times.", "The strongest bonds set the cubic forces' share, which says little of a loosely held atom.", "The carriers' medians are weighted by the heat that each mode carries, and that of the free path needn't be the product of the other two. These medians follow whichever modes still carry the heat, so more scattering can raise them.", "Branches are counted from the lowest at each wavevector.", "The phonons' mesh has 105 wavevectors, and a listed mode's share of the heat is that of all its equivalent wavevectors together. The modes nearest Γ also stand for the longer waves that the mesh misses, so their shares, and those of the lowest frequencies, depend on the mesh.", "Tunnelling between branches is in the conductivity, and is left out of the shares of the heat and of the medians. Tunnelling isn't calculated again for any figure in grains, with one isotope or without four-phonon scattering.", "The grains' walls are taken to scatter every phonon.", "The heat capacity and the diffusivity too are the vibrations' alone.", "Wavevectors q are in the reciprocal axes of the conventional cell.", "The remaining notes are on the crystal's structure and ground state.", "The gap in r²SCAN is typically 20 to 30% too narrow, by our tests.", "r²SCAN can choose the wrong magnetic order, or give one to a crystal that really has none."], "caution": "The crystal's structure or ground state is in some doubt; see the notes after the results.", "structure": {"cell": {"a": 13.864, "b": 8.29, "c": 5.066}, "sites": [["Gd", "8d", 0.1255, 0.0082, 0.1617], ["Si", "4c", 0.18, 0.25, 0.6233], ["Si", "4c", 0.461, 0.25, 0.1237], ["O", "4c", 0.0796, 0.25, 0.442], ["O", "4c", 0.1546, 0.25, 0.9328], ["O", "4c", 0.4011, 0.25, 0.8503], ["O", "8d", 0.0471, 0.584, 0.7891], ["O", "8d", 0.2317, 0.0883, 0.5162]], "relaxed_in": "r²SCAN", "starting_structure": "a measured one from the Crystallography Open Database"}, "values": {"conductivity_W_per_m_K": 4.8, "conductivity_by_axis_W_per_m_K": {"a": 4.1, "b": 5.5, "c": 4.7}, "isotopically_pure_conductivity_W_per_m_K": 4.8, "conductivity_in_100_nm_grains_W_per_m_K": 3.0, "lattice_thermal_diffusivity_mm2_per_s": 2.2, "isochoric_heat_capacity_MJ_per_m3_K": 2.18, "heat_carriers": {"median_free_path_nm": 59, "median_speed_km_per_s": 2.9, "median_lifetime_ps": 17, "percent_of_heat_capacity_that_carries_half_the_heat": 0.6}, "frequency_below_which_heat_is_carried_cm-1": {"50%": 52, "90%": 128}, "percent_of_heat_by_frequency_cm-1": {"0 to 50": 45, "50 to 75": 30, "75 to 100": 10, "100 to 125": 5, "125 to 150": 3, "150 to 175": 2, "175 to 200": 1, "200 to 225": 1, "over 225": 5}, "percent_of_heat_by_branch": {"1": 28, "2": 21, "3": 15, "4": 3, "5": 7, "6": 3, "7 to 132": 22}, "modes_that_carry_the_most_heat": [{"branch": 3, "at": "q = (0, 1/5, 0)", "equivalent_wavevectors": 2, "frequency_cm-1": 49, "speed_km_per_s": 5.9, "lifetime_ps": 23, "percent_of_heat": 4.2}, {"branch": 3, "at": "q = (0, 0, 1/7)", "equivalent_wavevectors": 2, "frequency_cm-1": 50, "speed_km_per_s": 5.0, "lifetime_ps": 23, "percent_of_heat": 3.7}, {"branch": 1, "at": "q = (1/3, 0, 0)", "equivalent_wavevectors": 2, "frequency_cm-1": 27, "speed_km_per_s": 3.2, "lifetime_ps": 63, "percent_of_heat": 3.5}, {"branch": 1, "at": "q = (1/3, 1/5, 0)", "equivalent_wavevectors": 4, "frequency_cm-1": 35, "speed_km_per_s": 2.9, "lifetime_ps": 42, "percent_of_heat": 3.4}, {"branch": 2, "at": "q = (1/3, 0, 0)", "equivalent_wavevectors": 2, "frequency_cm-1": 27, "speed_km_per_s": 3.2, "lifetime_ps": 57, "percent_of_heat": 3.3}, {"branch": 5, "at": "q = (1/3, 1/5, 0)", "equivalent_wavevectors": 4, "frequency_cm-1": 67, "speed_km_per_s": 5.0, "lifetime_ps": 14, "percent_of_heat": 3.3}, {"branch": 2, "at": "q = (0, 1/5, 0)", "equivalent_wavevectors": 2, "frequency_cm-1": 34, "speed_km_per_s": 4.1, "lifetime_ps": 35, "percent_of_heat": 3.0}, {"branch": 1, "at": "q = (1/3, 0, 1/7)", "equivalent_wavevectors": 4, "frequency_cm-1": 36, "speed_km_per_s": 2.8, "lifetime_ps": 39, "percent_of_heat": 3.0}], "heat_capacity_weighted_anharmonic_linewidth_percent_of_frequency": 1.8, "cubic_forces_at_classical_thermal_displacements_percent_of_harmonic": 14, "four_phonon_percent_of_heat_carrying_phonons_scattering": 4, "tunnelling_percent_of_conductivity": 7}, "ground_state": {"method": "r²SCAN", "program": "dft", "energy_above_hull_meV_per_atom": 0, "magnetic_order": "antiferromagnetic", "kind_of_order_is_decided_in_this_method": false}, "notes_on_the_results": {"notes": ["The conductivity would be 4% higher without four-phonon scattering, and unchanged in the relaxation-time approximation.", "Our own correction for the longest sound waves, which phono3py's mesh samples poorly, gives 20% of the conductivity.", "A separate calculation of its harmonic spectrum, by frozen waves, found no imaginary mode at its own wavevectors.", "The remaining notes are on the crystal's structure and ground state.", "The crystal's relaxation began in space group Pna2_1 with 44 atoms in the primitive cell, and ended within 0.03 Å of the higher symmetry of space group Pnma.", "The magnetic order is undecided, since the lowest states are too close to rank with confidence."]}, "run_times": {"this_property": ["Drawing of randomly displaced supercells: 4 s on 4 vCPUs (Intel Xeon).", "r²SCAN single point, 40 runs (spin-polarised): from 30 s (132 atoms, 2 k-points) to 2.7 min (220 atoms, 4 k-points) on 16 vCPUs, summing to 46 min.", "PBEsol single point, 2 runs (44 atoms, spin-polarised): 55 s (24 k-points) and 1.9 min (72 k-points) on 4 vCPUs.", "PBEsol relaxation (44 atoms, 24 k-points, spin-polarised, 8 steps): 3.1 min on 16 vCPUs (AMD EPYC).", "PBEsol single point with band energies (44 atoms, 72 k-points, bands at 78 k-points, spin-polarised): 2.2 min on 16 vCPUs (AMD EPYC).", "PBEsol single point with band energies (44 atoms, 72 k-points, bands at 32 k-points, spin-polarised): 5 s on one H100 GPU.", "PBEsol DFPT permittivity and Born charges with their ground state (44 atoms, 24 k-points, spin-polarised): 9.9 min on 16 vCPUs (AMD EPYC).", "phono3py and FourPhonon, phonon Boltzmann transport with three-phonon scattering and randomly sampled four-phonon processes, after a fit of force constants to given forces (44 atoms, 105 three-phonon q-points): 8.6 min on 16 vCPUs (AMD EPYC).", "Together these used 19 vCPU-hours and 5 s of an H100."]}}